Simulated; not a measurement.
{"formula": "Ca2ThSi8O20", "space_group": "I422", "property": "band gap under pressure", "method": {"name": "r²SCAN, from cells of slightly less and more volume with the shape and atoms relaxed, at 0 K", "program": "dft", "known_error": "In our tests of r²SCAN on nine mostly stiff crystals without moments, the gap's dE/d ln V was on average 1.0 eV from the measured one and its dE/dP 7 meV per GPa, though a soft crystal's error per GPa can be many times that."}, "notes": ["The slopes leave out spin–orbit coupling, which can change them.", "The remaining notes are on the crystal's structure and ground state.", "The gap in r²SCAN is typically 20 to 30% too narrow, by our tests."], "structure": {"cell": {"a": 7.478, "c": 15.041}, "sites": [["Ca", "4c", 0, 0.5, 0], ["Th", "2a", 0, 0, 0], ["Si", "16k", 0.1674, 0.2479, 0.6474], ["O", "8j", 0.2037, 0.7037, 0.25], ["O", "16k", 0.0485, 0.2463, 0.3733], ["O", "16k", 0.106, 0.2569, 0.9193]], "relaxed_in": "r²SCAN", "starting_structure": "a measured one from the Crystallography Open Database"}, "values": {"gap_slope_with_pressure_meV_per_GPa": 24.5, "gap_slope_with_log_volume_eV": -3.11, "least_direct_gap_slope_with_log_volume_eV": -3.23, "hydrostatic_bulk_modulus_GPa": 127}, "ground_state": {"method": "r²SCAN", "program": "dft", "energy_above_hull_meV_per_atom": 0, "band_gap_eV": 5.62, "band_gap_with_spin_orbit_eV": 5.61, "magnetic_order": "none"}, "notes_on_the_results": {"notes": ["With 2% less and more volume (steps of 0.02 in ln V), and the shape and atoms relaxed, the pressure changes by +2.64 and −2.45 GPa, which is a bulk modulus of 127 GPa. Each 1% of volume changes a by 0.33% and c by 0.34%.", "The r²SCAN gap changes by +58 meV when squeezed and by −66 meV when stretched, so dE/d ln V is −3.11 eV and dE/dP is 24.5 meV per GPa.", "The least direct gap changes by +63 meV when squeezed and by −66 meV when stretched, so its dE/d ln V is −3.23 eV and its dE/dP is 25.4 meV per GPa."]}, "run_times": {"this_property": ["r²SCAN relaxation in a fixed cell, 5 runs (31 atoms, 5×5×5 k-mesh): from 24 s (3 steps) to 38 s (4 steps) on 16 vCPUs (AMD EPYC), summing to 2.5 min.", "r²SCAN single point with band energies, 3 runs (31 atoms, 3×3×3 k-mesh, bands at 31 k-points): 14 to 22 s each on 16 vCPUs (AMD EPYC), summing to 51 s.", "Together these used 54 vCPU-minutes."]}}